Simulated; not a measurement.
{"what": "Modifying a surface, as before an etch: O replaced by S, on a rearranged form of bare anatase TiO₂(001)", "coverage": "9 exchanges in the cell, which is 7.0 per nm², or 1 for each (1×1) cell of the unreconstructed face", "series": "The coverage changes, through 1, 2, 4, 7, 9 and 14 in the cell.", "method": "Plane-wave PAW DFT in our DFT code, with a smooth cutoff centred on 570 eV, a Γ-centred 2×2 mesh, a dipole correction, and Gaussian smearing of 0.02 eV, extrapolated to zero. Slabs and gases were relaxed in r²SCAN+rVV10. RPBE, rev-vdW-DF2 and HSE06 are single points on the r²SCAN+rVV10 structures and lattice, and of those only rev-vdW-DF2 has dispersion. The cell keeps the untreated lattice, so a modified layer can be strained. Energies have no zero-point, thermal or spin–orbit terms, and none is a barrier. Each slab's energy had a search for lower electronic states, spin-polarised ones included (a lighter one in HSE06). Each gas is the lowest of a few shapes, in each functional's own lowest spin, which needn't be the measured ground state.", "starting_surface": "Ti₃₆O₇₂, over 128.3 Å². The slab was cut from the bulk crystal, with 4 trilayers, of which the lowest 2 are held. Its back is bare and relaxed. This slab is the plain cut, which leaves out any reconstruction of the real clean face. An adsorbate can open its strained Ti–O–Ti bridges. All that, and any count in its name, describes the surface as it was first made. A further search with nothing added, on learned potentials and then in DFT, found a rearranged form, which is the start here. Its energy against the first, in eV a cell, is -0.79 in r²SCAN+rVV10, -2.06 in RPBE and -0.95 in rev-vdW-DF2. Back bonds broken: 8 Ti–O. New ones: 3 Ti–O. Atoms other than H, N, O, S and halogens that lie over 1.2 Å from the first places that they best match: 2 Ti (up to 2.6 Å). Its top, from which heights count, lies 1.7 Å above the first form's. A real surface needn't have this form.", "search": "Basin hopping with short anneals, on the learned potentials PET-MAD-XS and PET-MAD-S (1.6), which have no spin, tried 10,289 structures, with the added atoms on the surface, in its bonds and beneath it. From the lowest, 200 more were tried on another learned potential. The lowest from a search that began on the surface as it was first made was a start and a candidate too. The lowest structures at a neighbouring coverage (after a further search) were also tried here, first on a learned potential. The surface's own atoms could move, but none was added or lost beyond the exchange, which fixes only the net composition. A structure didn't count if a molecule had come off, if two like added atoms had bonded, if one lay among the held atoms, or if it stood over 6 Å above the starting top. DFT calculated 21 of them and relaxed 3, with PET-MAD-S choosing the optimiser's steps. The lowest in this cell needn't be the real surface's form, nor one that it can reach.", "known_errors": "This surface's values haven't been checked against measurements. On elemental metals, r²SCAN+rVV10 overbound 14 measured adatoms by a mean 12% of their bonds (0.41 eV), and RPBE erred by 5%. Against nine measured enthalpies of reactions among main-group gases, the bare electronic energies were off by a mean 2% (0.16 eV) in r²SCAN+rVV10, 8% in RPBE, 5% in rev-vdW-DF2 and 2% in HSE06. Against four of tungsten's fluorides, which also lack spin–orbit coupling, r²SCAN+rVV10 overbound by a mean 7% (0.9 eV). Removal energies haven't been checked against measurements, and aren't etch rates. They can jump by several eV between coverages, with how well the hole heals. Of about 1,600 whose remaining atoms another calculation also reached, a fifth were over 10% lower with the rest in its lowest known form. RPBE's removal energies can be far below the others'. In one test each on Si, TiN and HfO₂, relaxing the slabs in RPBE at its own volume raised them by 1, 5 and 19% (up to 0.65 eV), which closed under a fifth of that difference. A second search, twice as hard and from another seed, ended over 0.05 eV a cell above or below the first in 3 of 78 plain overlayers, and in 33 of 76 rebuilt layers. Those 33 differed by a median 3% of the mean reaction energy (0.04 eV), and four by over 10%. On the same structures and one k-point, VASP differed from our DFT code by a mean 0.7% in both 173 reaction energies (0.01 eV) and 100 removal energies (0.03 eV). Lower structures can still have been missed. A rebuilt layer's shift of levels depends on the structure that its search ended in, which all the methods share. In 76 such layers a second search moved it by a mean 22% (0.24 eV) in r²SCAN+rVV10, and by up to 2 eV, with a change of sign. It moved 78 plain overlayers' shifts by a mean 4%, and seven of those by 0.05 to 0.5 eV.", "lowest_structure_in_r²SCAN+rVV10": "Back bonds broken in the cell, besides those of the atoms that were exchanged: 1. Added atoms that lie beneath a neighbour: 0. Atoms other than H, N, O, S and halogens that lie over 1.2 Å from the starting places that they best match: 2 Ti (up to 2.6 Å). New bonds among the surface's own atoms: 6 Ti–O. These changes count from the rearranged start. Of the back bonds of the surface as it was first made it breaks fewer (none), so some may only undo that rearrangement.", "reaction_energies_eV (negative is downhill)": [{"reaction": "O(surface) + H₂S(g) → S(surface) + H₂O(g)", "mean_from_the_starting_surface": {"r²SCAN+rVV10": -0.03, "RPBE": 0.28, "rev-vdW-DF2": 0.02, "HSE06": 0.1}, "methods_on_its_sign": "too near zero to tell", "mean_from_7_to_9_in_the_cell": {"r²SCAN+rVV10": 0.35, "RPBE": 0.48, "rev-vdW-DF2": 0.33, "HSE06": 0.4}}, {"reaction": "O(surface) + 1/2 S₂(g) → S(surface) + 1/2 O₂(g)", "mean_from_the_starting_surface": {"r²SCAN+rVV10": 1.64, "RPBE": 1.88, "rev-vdW-DF2": 1.67, "HSE06": 1.78}, "methods_on_its_sign": "they agree"}], "the_modified_layer": {"about": "All in r²SCAN+rVV10, as means over each group. For the surface's own atoms, two numbers are the values before and after the modification. Bonds are judged by distance. A back bond joins two of the starting surface's atoms, other than H and terminal groups, and counts as broken once it's 25% longer or another atom has gone into it. ICOHP (more negative for a stronger covalent bond, and not a bond energy) and the bond order ICOBI come from our DFT code's own, still provisional projection, and compare only between bonds of the same elements. Bader's charges are left out where their basins are in doubt. Löwdin's depend on the projection, and show only trends.", "added_atoms": [{"atoms": "9 S, bonded to 2 Ti", "height_over_those_Å": 1.29, "Bader_charge_e": -0.87, "Löwdin_charge_e": -0.4, "S–Ti": {"length_Å": 2.289, "ICOHP_eV": -4.52, "ICOBI": 1.05}}], "lowest_and_highest_added_atom_over_the_starting_top_Å": [-0.9, -0.9], "mean_distance_to_the_nearest_like_added_atom_Å": {"S": 3.77}, "the_surface's_atoms": [{"atoms": "9 Ti, bonded to 2 S of the added atoms", "rise_Å": -0.26, "Bader_charge_e": [2.29, 2.09], "change_of_Löwdin_charge_e": -0.26, "back_bonds_an_atom": {"before": 4.7, "kept": 2.6, "broken": 0.1, "lost_in_the_exchange": 2.0, "new": {"O": 0.4}}, "kept_back_bonds": {"to": "O", "length_Å": [1.917, 1.943], "ICOHP_eV": [-4.51, -4.17], "ICOBI": [0.695, 0.61]}}], "broken_back_bonds_in_the_cell": 1}, "levels_eV": {"about": "The edges are the highest filled and lowest empty levels on the mesh, from the vacuum over the top face. The whole slab's are often states of its untreated back, so the upper half's take only levels with a third or more of their weight above about the starting slab's middle, and can jump by 1 eV or more as a level crosses that share. They are a thin slab's, which may be surface states, and aren't the bulk's ionisation energy or electron affinity.", "edges": {"r²SCAN+rVV10": {"before": {"whole_slab": [-7.1, -4.71], "upper_half": [-7.31, -4.43]}, "after": {"whole_slab": [-7.16, -5.89], "upper_half": [-7.16, -5.89]}}, "HSE06": {"before": {"whole_slab": [-7.83, -4.29], "upper_half": [-8.03, -4.0]}, "after": {"whole_slab": [-7.55, -5.54], "upper_half": [-7.55, -5.54]}}}, "rise_of_the_vacuum_level_over_the_held_atoms'_potential": {"r²SCAN+rVV10": 1.1, "RPBE": 1.08, "rev-vdW-DF2": 0.94, "HSE06": 1.16}}, "other_structures": {"others_that_r²SCAN+rVV10_relaxed_to_within_0.01_to_0.2_eV_a_cell": 0, "some_with_other_sites_or_bonds (which needn't be the next lowest)": [{"r²SCAN+rVV10_energy_above_this_one_eV_a_cell": 1.69, "added_atoms": "9 S bonded to 2 Ti. Broken bonds of the surface's own: 0. New ones: 2."}]}, "structure": {"about": "Relaxed in r²SCAN+rVV10, in Cartesian Å, and without its 81 deepest atoms.", "cell": [[11.325, 0.0, 0.0], [0.0, 11.325, 0.0], [0.0, 0.0, 28.0]], "added": ["S 3.77 11.29 10.95", "S 11.32 11.29 10.95", "S 11.32 7.51 10.95", "S 7.54 3.74 10.95", "S 7.54 11.29 10.95", "S 3.77 3.74 10.95", "S 11.32 3.74 10.95", "S 3.77 7.51 10.95", "S 7.54 7.51 10.95"], "others": ["Ti 11.32 1.85 9.66", "Ti 3.77 9.40 9.66", "Ti 11.32 5.63 9.66", "Ti 11.32 9.40 9.66", "Ti 3.77 1.85 9.66", "Ti 3.77 5.63 9.66", "Ti 7.54 1.85 9.66", "Ti 7.54 5.63 9.66", "Ti 7.54 9.40 9.66", "O 5.66 9.40 9.23", "O 9.43 9.40 9.23", "O 9.43 1.85 9.23", "O 1.88 9.40 9.23", "O 5.66 1.85 9.23", "O 5.66 5.63 9.23", "O 9.43 5.63 9.23", "O 1.88 1.85 9.23", "O 1.88 5.63 9.23"]}, "run_times": ["r²SCAN+rVV10 relaxation of the starting surface in our DFT code, with other functionals' single points, 2 runs (108 atoms): 575 to 1,186 s each on 16 vCPUs (AMD EPYC, AMD EPYC 9755).", "r²SCAN+rVV10 relaxations of a gas in our DFT code, with other functionals' single points, 4 runs (2 to 3 atoms): 143 to 800 s each on 8 vCPUs (AMD EPYC).", "relaxations with the treatment undone, on the learned potential PET-MAD-S (1.6): 280 s on 16 vCPUs (AMD EPYC 9755).", "HSE06 single points in our DFT code, from r²SCAN+rVV10's states, 2 runs (108 atoms): 47 to 66 s each on one H100.", "basin hopping on the learned potentials PET-MAD-XS and PET-MAD-S (1.6), 3 runs (108 atoms): 1,723 to 2,142 s each on 16 vCPUs (Intel Xeon).", "random changes to structures, with no calculation: 10 s on 4 vCPUs (Intel Xeon).", "relaxations with a learned potential, and not DFT, 2 runs (108 atoms): 1 to 8 s each on one shared H100.", "r²SCAN+rVV10 relaxations of a coverage's candidates in our DFT code, with other functionals' single points (108 atoms): 2,924 s on 16 vCPUs (Intel Xeon 6975P-C)."]}